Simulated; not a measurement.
{"formula": "WO(PO4)", "space_group": "Pna2_1", "property": "dielectric response", "method": {"name": "r²SCAN+U (U = 3 eV on W) finite displacements for the vibrations and the Born charges, by forces and Berry phases, and HSE06 perturbation theory for the electronic permittivity, at 0 K, in its magnetic order", "program": "dft", "known_error": "In our tests of this method on magnetic insulators in which HSE06 gave a value, most of them with a U, the electronic permittivity was typically 5% from the measured one (12 crystals, whose mean errors reached 10%), and the static one typically 7% (15, many measured at room temperature, whose mean errors reached 21%), but no tested crystal had a moment on a 4d or 5d metal."}, "notes": ["Perturbation theory here doesn't take r²SCAN with spin, so the electronic permittivity is HSE06's, on the same structure.", "The indices and the reflectance, at normal incidence, hold well below the gap and above the vibrations, and the polarisability is by Clausius and Mossotti's relation. A single permittivity is a mean over directions, and the single index and the reflectance follow from the mean electronic permittivity. The principal indices are listed lowest first, and the birefringence is their spread.", "Tensors have x along a and y in the plane of a and b, and a Born tensor is that of the atom at its site's listed position, with a row for each direction of the field. An element's sites are numbered in the structure's order.", "The listed frequencies are harmonic, at Γ and transverse, with each degenerate set given once. Stability away from Γ wasn't calculated.", "The static permittivity is for a cell that keeps its shape, so it leaves out any part from a piezoelectric strain.", "The values leave out spin–orbit coupling.", "The remaining notes are on the crystal's structure and ground state.", "A real form can lie above another if it is made at high pressure or temperature. DFT can also misrank two forms, as r²SCAN puts rutile above anatase, and hcp Co above bcc.", "The gap in r²SCAN+U may be too narrow, but a U on Mo or W can also open a gap in a crystal that is really a metal.", "The magnetic orders were compared without spin–orbit coupling, which is strong on W, and can change which is lowest.", "r²SCAN+U can choose the wrong magnetic order, or give one to a crystal that really has none.", "A U can give moments to a compound with one d electron that really has none, as it does the metal SrVO₃, and VO₂, whose ions really pair."], "caution": "Some of these results are doubtful; see the notes after them.", "structure": {"cell": {"a": 11.301, "b": 6.602, "c": 5.256}, "sites": [["W", "4a", 0.0614, 0.1677, 0], ["P", "4a", 0.1558, 0.47, 0.4925], ["O", "4a", 0.0073, 0.0212, 0.3052], ["O", "4a", 0.0868, 0.667, 0.5157], ["O", "4a", 0.119, 0.3219, 0.7007], ["O", "4a", 0.1328, 0.3709, 0.2321], ["O", "4a", 0.213, 0.0133, 1.0199]], "relaxed_in": "r²SCAN+U (U = 3 eV on W)", "starting_structure": "a measured one from the Crystallography Open Database"}, "values": {"static_permittivity": 11.6, "electronic_permittivity": 4.29, "ionic_permittivity": 7.35, "refractive_index": 2.07, "principal_refractive_indices": [1.887, 2.049, 2.263], "birefringence": 0.375, "reflectance_below_the_gap": 0.122, "electronic_polarisability_Å3_per_formula_unit": 12.2, "static_permittivity_tensor": [[11.5, 0, 0], [0, 10.7, 0], [0, 0, 12.7]], "electronic_permittivity_tensor": [[3.56, 0, 0], [0, 4.2, 0], [0, 0, 5.12]], "born_charges_e": [{"site": "W", "mean": 6.2, "tensor": [[5.78, -0.1, 0.12], [-0.5, 6.26, 0.19], [0.54, 1.14, 6.57]]}, {"site": "P", "mean": 5.34, "tensor": [[5.34, 0.5, 0.29], [0.12, 5.6, 0.52], [-0.22, -0.48, 5.09]]}, {"site": "O1", "mean": -1.88, "tensor": [[-1.15, -0.58, 0.41], [-0.57, -1.89, 0.77], [0.99, 1.6, -2.59]]}, {"site": "O2", "mean": -2.21, "tensor": [[-2.37, 1.22, 0.06], [2.21, -3.32, -0.1], [-0.05, 0.23, -0.95]]}, {"site": "O3", "mean": -2.53, "tensor": [[-1.45, -0.85, 0.97], [-0.71, -2.51, 1.75], [0.97, 1.88, -3.64]]}, {"site": "O4", "mean": -2.6, "tensor": [[-1.64, -0.87, -0.95], [-0.7, -2.66, -1.73], [-0.91, -1.78, -3.49]]}, {"site": "O5", "mean": -2.33, "tensor": [[-4.52, 1.44, 0.1], [0.99, -1.5, -0.17], [-0.19, 0.01, -0.97]]}], "infrared_active_frequencies_cm-1": [28, 88, 107, 119, 134, 140, 142, 155, 162, 189, 198, 199, 203, 227, 229, 233, 234, 242, 253, 265, 275, 280, 289, 293, 294, 326, 352, 360, 369, 380, 389, 393, 402, 417, 436, 444, 565, 572, 577, 585, 586, 590, 592, 598, 610, 750, 858, 871, 978, 989, 995, 1058, 1060, 1060, 1064, 1107, 1109, 1125, 1129, 1138], "permittivity_that_each_adds": [1.03, 0.01, 0.0, 0.0, 0.0, 0.03, 0.01, 0.1, 0.05, 0.02, 0.0, 0.19, 0.12, 0.0, 0.31, 1.34, 0.01, 0.0, 0.1, 0.07, 0.05, 0.24, 0.81, 0.02, 0.57, 0.01, 0.25, 0.01, 0.06, 0.12, 0.06, 0.01, 0.0, 0.02, 0.02, 0.0, 0.01, 0.03, 0.01, 0.0, 0.0, 0.0, 0.01, 0.0, 0.01, 0.24, 0.06, 0.21, 0.36, 0.0, 0.0, 0.0, 0.31, 0.06, 0.17, 0.01, 0.12, 0.03, 0.06, 0.0], "other_optical_frequencies_cm-1": [13, 58, 110, 166, 198, 206, 224, 266, 289, 315, 348, 372, 419, 580, 591, 602, 751, 983, 1060, 1114, 1258], "highest_polar_longitudinal_frequency_cm-1": 1256}, "ground_state": {"method": "r²SCAN+U", "program": "dft", "energy_above_hull_meV_per_atom": 6, "magnetic_order": "ferromagnetic"}, "notes_on_the_results": {"notes": ["Of the 7.35 that the ions add to the mean permittivity, 1.34 comes from the vibration at 233 cm⁻¹ (kinetic energy 61% O and 35% W), 1.03 from that at 28 cm⁻¹ (87% O and 12% W) and 0.81 from that at 289 cm⁻¹ (72% O and 20% W). The polar vibrations' mean frequency, weighted by what each adds and taken over inverse squares, is 72 cm⁻¹.", "The lowest optical vibration's kinetic energy is 72% O and 27% W, and the highest one's 67% O and 33% P.", "The lowest frequency is too near zero to tell whether the crystal would distort, since for such a vibration a real one under 20 cm⁻¹ can't be told from an imaginary one.", "The stiffness against its softest strain is too small, or too uncertain, to tell whether the structure is mechanically stable.", "Where the gap without exact exchange is narrow or closed, as it is here, HSE06's electronic permittivity can be far off.", "For comparison, the crystal was relaxed again and calculated wholly in PBEsol, with a U of 6.2 eV on W. Its volume there is 0.9% larger. That gives a mean electronic permittivity of 4.01 and a static one of 11.4, with the lowest vibration at 15 cm⁻¹. That relaxation, and any run in PBEsol with phonons or Berry phases, count in this record's times, but not in its values.", "The remaining notes are on the crystal's structure and ground state.", "The crystal lies 6 meV per atom above another structure of this formula, one from the Materials Project in space group P2_12_12_1."]}, "run_times": {"this_property": ["r²SCAN+U finite-difference Γ-point phonons with their ground state, 2 runs (28 atoms, spin-polarised): 29 min (60 k-points) and 2.0 h (252 k-points) on 16 vCPUs (AMD EPYC).", "r²SCAN+U single point with Berry-phase polarisation, 43 runs (28 atoms, 168 k-points, spin-polarised): 3.0 to 8.3 min each on 16 vCPUs, summing to 3.5 h.", "HSE06 single point (28 atoms, 24 k-points, spin-polarised): 7.6 min on 16 vCPUs (AMD EPYC).", "HSE06 DFPT permittivity and Born charges with their ground state (28 atoms, 24 k-points, spin-polarised): 66 min on 32 vCPUs (AMD EPYC).", "PBEsol+U single point, 2 runs (28 atoms, 24 k-points, spin-polarised): 31 to 34 s each on 4 vCPUs (AMD EPYC).", "PBEsol+U single point (28 atoms, 108 k-points, spin-polarised): 28 s on 16 vCPUs (AMD EPYC).", "PBEsol+U search for the lowest filling of the orbitals (28 atoms, 8 k-points, spin-polarised, light settings): 1.9 min on 4 vCPUs (AMD EPYC).", "PBEsol+U relaxation (28 atoms, 24 k-points, spin-polarised, 6 steps): 23 s on 16 vCPUs (AMD EPYC).", "PBEsol+U single point with band energies, 3 runs (28 atoms, 108 k-points, spin-polarised): from 32 s (bands at 18 k-points) to 53 s (bands at 64 k-points) on 16 vCPUs (AMD EPYC), summing to 2.1 min.", "PBEsol+U DFPT Γ-point phonons, permittivity and Born charges with their ground state (28 atoms, 40 k-points, 144-point k-mesh for the field's response in a reduced basis, spin-polarised): 31 min on 16 vCPUs (AMD EPYC).", "Together these used 141 vCPU-hours."]}}